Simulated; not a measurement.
{"formula": "Na2Ag2NiCl6", "space_group": "C2/m", "property": "refractive index and optical absorption", "method": {"name": "r²SCAN+U+rVV10 by independent particles, moved to HSE06's gap, without excitons, local fields, phonons or spin–orbit coupling", "program": "dft", "known_error": "We have no test on magnets, and in our tests on 54 other crystals with direct gaps over 1.2 eV, it missed the refractive index measured below the gap by 3% on average."}, "notes": ["In a magnet one shift for all transitions is crude, and those within an ion's own shell, which colour many such crystals, are missing.", "The onsets share the error of HSE06's gap. In our tests on 44 magnetic insulators of 3d metals, HSE06 missed the measured gap, mostly an edge of absorption, by 0.7 eV on average, and was usually too wide.", "The remaining notes are on the crystal's structure and ground state.", "In our tests on five chlorides and bromides, the gap in r²SCAN with a U was up to 1.5 eV too narrow.", "r²SCAN+U+rVV10 can choose the wrong magnetic order, or give one to a crystal that really has none."], "caution": "The crystal's structure or ground state is in some doubt; see the notes after the results.", "values": {"refractive_index_at_long_wavelengths": 1.85, "electronic_permittivity": 3.41, "refractive_index_at_589_nm": 1.89, "refractive_index_at_589_nm_by_polarisation": {"at 26° from a": 1.85, "along b": 1.91, "at 46° from c": 1.92}, "birefringence_at_long_wavelengths": 0.046, "birefringence_at_589_nm": 0.068, "abbe_number": 24, "onset_of_direct_absorption_at_1_per_μm_eV": 3.63, "onset_above_band_gap_eV": 0.05, "onset_of_direct_absorption_at_10_per_μm_eV": 3.85, "direct_absorption_at_589_nm_per_μm": 0, "efficiency_of_an_ideal_solar_cell_0.5_μm_thick_by_direct_absorption_percent": 0.8}, "structure": {"cell": {"a": 6.714, "b": 11.36, "c": 6.539, "beta": 109.95}, "sites": [["Na", "4g", 0, 0.335, 0], ["Ag", "4h", 0, 0.1788, 0.5], ["Ni", "2a", 0, 0, 0], ["Cl", "4i", 0.2171, 0, 0.777], ["Cl", "8j", 0.2278, 0.1527, 0.2373]], "relaxed_in": "r²SCAN+U+rVV10 (U = 2.4 eV on Ni)", "starting_structure": "a calculated one from the Alexandria database"}, "ground_state": {"method": "r²SCAN+U+rVV10", "program": "dft", "energy_above_hull_meV_per_atom": 40, "magnetic_order": "antiferromagnetic"}, "notes_on_the_results": {"notes": ["Every transition is moved up by 1.21 eV, which makes the least direct gap 3.63 eV, as in HSE06. The band gap in HSE06 is 3.58 eV, and without phonons nothing is absorbed between the two.", "The transition across r²SCAN+U+rVV10's least direct gap is weak: its Kane energy 2|p|²/m is 0.02 eV, as a mean over polarisations. No transition at that point up to 3.0 eV higher has a mean Kane energy of 1 eV.", "Some polarisation reaches 1 per μm at 3.63 eV, and at 4.17 eV all of them do, a spread of 0.55 eV. The first polarisation lies along b and the last at 32° from c, 90° apart.", "Up to 11 eV, the mean ε₂, smoothed by 0.1 eV, has peaks of 2.1 at 4.1 eV and 3.6 at 8.1 eV.", "The remaining notes are on the crystal's structure and ground state.", "The crystal's relaxation moved far from the starting structure."]}, "run_times": {"this_property": ["HSE06 single point with band energies (22 atoms, 18 k-points, bands at 8 k-points, spin-polarised): 1.8 min on 16 vCPUs (Intel Xeon).", "r²SCAN+U+rVV10 single point with independent-particle optics (22 atoms, 96 k-points, 215 bands, k·p interpolation between the k-points, spin-polarised): 2.6 min on 16 vCPUs (Intel Xeon).", "r²SCAN+U+rVV10 single point with independent-particle optics (22 atoms, 96 k-points, 1 k-point for the optics, 46 empty bands, spin-polarised): 38 s on 16 vCPUs (AMD EPYC).", "Together these used 81 vCPU-minutes."]}}